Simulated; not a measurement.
{"material": "amorphous B₃₀Al₂₉Ge₂₉Si₁₂ oxide", "family": "silicate glasses and oxynitrides", "design": {"base": "B", "second": "Si", "second_percent": 12, "third": "Al", "third_percent": 29, "fourth": "Ge", "fourth_percent": 29, "nitrogen": 0}, "nominal_atomic_percent": {"Al": 10.72, "B": 11.09, "Ge": 10.72, "O": 63.03, "Si": 4.44}, "method": "One cell of this glass, which learned potentials quenched from the melt and DFT then relaxed. One cell's values scatter about the glass's. Springs kept the hot anions from pairing. So fast a quench leaves more disorder than a real glass has, and the composition may really crystallise or unmix. VASP then calculated the cells in r²SCAN+rVV10 at one k-point, without spin. A cell counts as relaxed if no force is over 0.15 eV/Å. A learned potential proposes how the ions follow a strain or a field, and directions in which it slides are pinned. That can leave one cell's modulus a fifth too high. The moduli are Voigt's averages, an upper bound. Neighbours are counted within 1.32 times the cation's usual distance to its three nearest anions, and their means are over the cations. The mean bond length averages each kind of bond's median. The formation energy is from the elements' crystals and molecules, whose runs had their own cutoff and k-meshes, with no correction. The electrons' responses are plain r²SCAN's. The spectrum is of independent electrons on a finer mesh, with the empty bands raised by HSE06's shift. Tauc's line is fitted where α is 30,000 to 200,000 per cm, and no gap is given where it ends well below the cells' lowest transitions. The index is at 633 nm, from ε∞ in a finite field, with that spectrum's dispersion.", "check_against_measurements": {"summary": "Against measurements on dense films and bulk glasses of oxides and oxynitrides, this method's mean error, and its root-mean-square error in a change, were: density 1% low and 5% (45 cases); Young's modulus 18% low and 21% (29 cases); index 1% high and 3% (34 cases); dielectric constant κ 3% low and 37% (76 cases); Tauc gap 13% low and 23% (31 cases, and 1 with no value). Over amorphous materials of all sorts, they were 1% high and 2% for 50 bond lengths, and 1% high and 13% for 53 coordination numbers. No formation energy or thermal conductivity was compared.", "properties": {"density": {"bar": "met", "least_change_taken_as_resolved": "12%"}, "Young's modulus": {"bar": "missed, with an error in a change of 21% (23% among films), against a bar of 11% and 64% for predicting no change", "least_change_taken_as_resolved": "26%"}, "refractive index": {"bar": "missed, with an error in a change of 4.1% among films, against a bar of 3.5% and 19% for predicting no change", "least_change_taken_as_resolved": "7%"}, "dielectric constant κ": {"bar": "missed, with an error in a change of 37% (45% among films), against a bar of 15% and 90% for predicting no change", "least_change_taken_as_resolved": "57%"}, "Tauc gap": {"bar": "missed, with an error in a change of 23%, against a bar of 9% and 39% for predicting no change", "least_change_taken_as_resolved": "26%"}, "mean bond length": {"bar": "missed, with an error in a change of 2.7% among films, against a bar of 2% and 22% for predicting no change", "least_change_taken_as_resolved": "4%"}, "mean coordination number": {"bar": "missed, with an error in a change of 13% (15% among films), against a bar of 10% and 69% for predicting no change", "least_change_taken_as_resolved": "17%"}}}, "atoms_in_the_cell": {"Al": 11, "B": 11, "Ge": 11, "O": 63, "Si": 4}, "density_g_per_cm3": 2.952, "youngs_modulus_gpa": 72.345, "mean_coordination": 3.865, "mean_bond_length_angstrom": 1.664, "formation_energy_ev_per_atom": -2.473, "static_dielectric_constant": 5.842, "refractive_index": 1.59, "tauc_gap_ev": 5.078, "bulk_modulus_gpa": 48.49, "shear_modulus_gpa": 28.907, "electronic_dielectric_constant": 2.489, "hse06_gap_between_levels_at_gamma_ev": 5.368, "failures": [], "structure_from_the_learned_potential": {"cubic_cell_side_angstrom": 10.967, "positions_angstrom": {"Al": [[10.533, 3.4, 3.773], [2.526, 2.3, 4.597], [7.662, 10.688, 9.864], [6.471, 1.837, 8.315], [4.71, 4.893, 1.813], [9.463, 2.228, 9.575], [1.48, 1.138, 8.44], [7.1, 7.661, 5.719], [0.623, 6.925, 10.247], [1.915, 3.263, 2.148], [7.477, 4.156, 3.282]], "B": [[10.168, 7.863, 1.546], [9.681, 9.105, 5.1], [6.641, 6.253, 7.667], [4.285, 3.268, 6.876], [4.104, 0.731, 9.137], [0.019, 7.057, 7.559], [2.14, 5.875, 1.257], [5.466, 3.025, 10.888], [1.508, 9.575, 9.928], [9.737, 3.29, 1.445], [10.734, 5.269, 5.884]], "Ge": [[9.364, 6.538, 3.739], [7.702, 10.303, 6.749], [4.262, 7.452, 8.411], [6.661, 2.305, 5.492], [9.348, 10.551, 1.435], [1.357, 10.198, 4.468], [5.143, 1.903, 2.614], [3.012, 8.472, 2.357], [4.716, 9.641, 10.651], [4.977, 4.736, 9.166], [0.806, 0.972, 0.428]], "O": [[6.407, 10.11, 0.198], [6.205, 6.927, 4.485], [5.816, 3.766, 2.68], [3.947, 4.179, 7.822], [6.576, 5.327, 8.677], [7.837, 0.096, 2.196], [4.991, 4.319, 0.135], [9.537, 2.733, 7.911], [5.372, 0.533, 8.679], [0.039, 3.588, 1.939], [0.804, 1.704, 6.998], [2.023, 2.064, 0.869], [1.62, 10.237, 8.621], [4.141, 8.236, 3.642], [7.458, 3.711, 4.977], [9.242, 10.099, 5.905], [1.442, 5.656, 0.159], [10.21, 5.125, 4.561], [10.743, 6.538, 6.303], [5.247, 6.468, 2.057], [10.873, 9.19, 4.489], [6.614, 9.323, 5.882], [2.897, 4.774, 1.813], [0.281, 8.421, 7.456], [9.994, 2.449, 5.154], [1.939, 9.703, 2.886], [5.707, 2.993, 9.525], [8.003, 5.788, 3.032], [5.088, 8.733, 9.241], [10.483, 6.884, 2.484], [5.565, 2.042, 0.801], [3.166, 1.523, 8.576], [1.388, 3.435, 3.884], [7.826, 1.443, 9.417], [3.551, 2.843, 5.862], [5.895, 1.469, 4.208], [8.866, 7.935, 4.828], [9.392, 3.024, 0.181], [0.233, 4.231, 6.565], [9.578, 8.978, 2.107], [8.892, 3.267, 2.594], [2.14, 7.037, 1.961], [1.54, 0.906, 4.372], [7.726, 6.59, 6.963], [7.792, 9.831, 8.385], [5.665, 2.818, 6.937], [10.375, 7.69, 0.254], [0.045, 6.386, 8.695], [7.337, 1.119, 6.7], [9.161, 10.561, 10.701], [3.723, 0.035, 10.276], [2.908, 7.977, 7.496], [3.503, 2.418, 3.026], [6.49, 8.763, 2.531], [3.967, 8.752, 0.923], [2.096, 9.865, 6.028], [1.206, 10.27, 0.075], [0.23, 1.484, 9.744], [5.141, 0.108, 2.309], [3.996, 6.165, 9.556], [1.743, 8.274, 9.913], [10.599, 0.779, 1.737], [5.465, 6.913, 7.251]], "Si": [[5.564, 7.563, 3.188], [10.553, 2.706, 6.648], [1.738, 9.067, 7.365], [6.465, 10.248, 1.938]]}}, "structure_relaxed_by_dft": {"cubic_cell_side_angstrom": 10.951, "positions_angstrom": {"Al": [[10.5, 3.395, 3.765], [2.514, 2.307, 4.589], [7.689, 10.649, 9.864], [6.465, 1.82, 8.306], [4.688, 4.881, 1.817], [9.439, 2.224, 9.562], [1.451, 1.139, 8.429], [7.045, 7.633, 5.751], [0.635, 6.917, 10.214], [1.9, 3.262, 2.15], [7.455, 4.163, 3.274]], "B": [[10.174, 7.839, 1.545], [9.667, 9.086, 5.083], [6.676, 6.227, 7.675], [4.263, 3.267, 6.882], [4.078, 0.75, 9.117], [0.031, 7.053, 7.529], [2.137, 5.87, 1.24], [5.465, 3.004, 10.875], [1.518, 9.558, 9.912], [9.711, 3.293, 1.433], [10.726, 5.254, 5.863]], "Ge": [[9.342, 6.535, 3.735], [7.7, 10.286, 6.736], [4.281, 7.467, 8.389], [6.648, 2.307, 5.489], [9.342, 10.527, 1.469], [1.349, 10.193, 4.448], [5.13, 1.892, 2.613], [3.014, 8.469, 2.335], [4.72, 9.657, 10.636], [4.97, 4.731, 9.178], [0.808, 0.96, 0.438]], "O": [[6.42, 10.105, 0.204], [6.179, 6.9, 4.493], [5.801, 3.758, 2.674], [3.932, 4.177, 7.838], [6.581, 5.302, 8.68], [7.83, 0.092, 2.231], [4.965, 4.298, 0.136], [9.498, 2.746, 7.902], [5.338, 0.538, 8.643], [0.032, 3.578, 1.93], [0.757, 1.667, 6.984], [2.024, 2.06, 0.874], [1.629, 10.232, 8.607], [4.135, 8.233, 3.634], [7.431, 3.724, 4.97], [9.232, 10.1, 5.874], [1.452, 5.641, 0.131], [10.176, 5.109, 4.55], [10.769, 6.531, 6.265], [5.232, 6.453, 2.053], [10.869, 9.155, 4.479], [6.589, 9.304, 5.889], [2.883, 4.768, 1.815], [0.293, 8.421, 7.431], [9.946, 2.436, 5.139], [1.932, 9.697, 2.864], [5.717, 2.978, 9.513], [7.981, 5.793, 3.015], [5.092, 8.76, 9.214], [10.475, 6.846, 2.477], [5.576, 2.025, 0.808], [3.129, 1.543, 8.571], [1.369, 3.44, 3.883], [7.818, 1.417, 9.412], [3.518, 2.845, 5.871], [5.889, 1.459, 4.205], [8.84, 7.924, 4.828], [9.358, 3.032, 0.17], [0.226, 4.208, 6.549], [9.572, 8.947, 2.127], [8.869, 3.274, 2.591], [2.135, 7.037, 1.939], [1.518, 0.921, 4.348], [7.759, 6.558, 6.956], [7.82, 9.812, 8.375], [5.649, 2.814, 6.933], [10.391, 7.687, 0.251], [0.037, 6.386, 8.669], [7.329, 1.121, 6.696], [9.177, 10.531, 10.714], [3.715, 0.065, 10.279], [2.935, 7.988, 7.456], [3.491, 2.421, 3.029], [6.491, 8.736, 2.529], [3.977, 8.733, 0.904], [2.093, 9.878, 6.009], [1.211, 10.243, 0.081], [0.211, 1.475, 9.737], [5.122, 0.092, 2.305], [4.015, 6.187, 9.544], [1.764, 8.256, 9.88], [10.594, 0.776, 1.765], [5.512, 6.927, 7.244]], "Si": [[5.556, 7.544, 3.188], [10.51, 2.691, 6.634], [1.75, 9.072, 7.344], [6.459, 10.228, 1.948]]}}, "run_times": ["melt and quench on the learned potential PET-MAD-S 1.6 (with VASP's single points, to correct its pressure), 6 runs (100 to 103 atoms): 8,119 to 11,286 s each on 4 vCPUs (AMD EPYC).", "r²SCAN+rVV10 relaxation in VASP, 6 runs (100 to 103 atoms): 524 to 923 s each on 16 vCPUs (AMD EPYC, Intel Xeon).", "r²SCAN response to a field in VASP, 4 runs (100 to 103 atoms): 1,074 to 2,889 s each on 16 vCPUs (AMD EPYC, Intel Xeon).", "r²SCAN+rVV10 force constants in VASP, 4 runs (100 to 103 atoms): 1,024 to 1,352 s each on 16 vCPUs (AMD EPYC, Intel Xeon).", "r²SCAN+rVV10 elastic constants in VASP, 6 runs (100 to 103 atoms): 1,302 to 2,951 s each on 16 vCPUs (AMD EPYC).", "HSE06 levels in VASP, 4 runs (100 to 103 atoms): 152 to 258 s each on 16 vCPUs (AMD EPYC).", "r²SCAN optical spectrum in VASP, 4 runs (100 to 103 atoms): 487 to 946 s each on 16 vCPUs (AMD EPYC)."]}